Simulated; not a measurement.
{"formula": "HgV2Te4", "space_group": "C2/m", "property": "orbital make-up of the electronic states", "method": {"name": "r²SCAN+rVV10, with Löwdin's projections of the states", "program": "our DFT code", "known_error": "In our tests on 61 crystals, our DFT code and VASP agreed within 0.05 eV on a centre and 1 point on a share nine times in ten, but another choice of orbitals often changes a share by 10 to 60% of itself, and typically moves a centre by 0.1 eV, or by 0.3 for an early metal's d and 0.7 for a metal's p."}, "notes": ["Our DFT code projects the states on free atoms' orbitals, made orthogonal by Löwdin's method, and our own script averages over energy, so counts and shares are approximate.", "A shell's centre is the mean energy of the middle 80% of its filled states, over all its element's atoms, and its marks are the means around their 10% and 90% points. Its count includes its share of the bonds, so a formally empty shell has one too.", "Energies are from the Fermi level, and states are counted down to −17 eV. A shell may have gaps between its marks, so its centre is a mean and needn't be a level. Weight in a distant band can pull a mark far out, and the centre too.", "Densities of states are of both spins, and are converged to about 5%, except beside narrow peaks and in dips. Those at the Fermi level are averaged over about 0.1 eV, so beside a steep edge they take in its tail.", "The rest of the states lies in shells that aren't named, such as most elements' outer s, or in no orbital, as between the atoms. Most metals' empty p shells aren't projected on, so their neighbours' counts and shares take in part of that weight.", "These states are calculated without spin–orbit coupling, which would split Hg 5d and Te 5p.", "The remaining notes are on the crystal's structure and ground state.", "r²SCAN+rVV10 can give a metal moments that are too large, or that the real one lacks, and can choose the wrong order."], "structure": {"cell": {"a": 14.97, "b": 3.824, "c": 6.604, "beta": 88.37}, "sites": [["Hg", "2a", 0, 0, 0], ["V", "4i", 0.2559, 0, 0.2922], ["Te", "4i", 0.1296, 0, 0.5846], ["Te", "4i", 0.3452, 0, 0.9204]], "relaxed_in": "r²SCAN+rVV10", "starting_structure": "a calculated one from the Alexandria database"}, "values": {"filled_shells": {"Hg 5d": {"electrons_per_atom": 10.0, "centre_eV": -6.73, "lower_mark_eV": -6.9, "upper_mark_eV": -6.3}, "V 3d": {"electrons_per_atom": 3.9, "centre_eV": -1.46, "lower_mark_eV": -3.9, "upper_mark_eV": -0.3}, "Te 5s": {"electrons_per_atom": 1.9, "centre_eV": -11.16, "lower_mark_eV": -12.1, "upper_mark_eV": -8.2}, "Te 5p": {"electrons_per_atom": 4.5, "centre_eV": -2.72, "lower_mark_eV": -5.0, "upper_mark_eV": -0.9}}, "states_at_the_fermi_level_per_eV_per_atom": 0.4, "mean_states_per_eV_per_atom_in_ranges_from_the_fermi_level": {"−1.5 to 0 eV": 0.81, "−0.3 to 0 eV": 0.5, "0 to 0.3 eV": 0.34, "0 to 1.5 eV": 0.43}, "shares_at_the_fermi_level_percent": {"V 3d": 49, "Te 5p": 37, "Te 5s": 1, "the rest": 13}, "states_at_the_fermi_level_per_eV_per_atom_of_its_element": {"Hg 5d": 0.012, "V 3d": 0.69, "Te 5s": 0.008, "Te 5p": 0.26}}, "ground_state": {"method": "r²SCAN+rVV10", "program": "our DFT code", "energy_above_hull_meV_per_atom": 91, "magnetic_order": "antiferromagnetic"}, "notes_on_the_results": {"notes": ["Within 1.5 eV of the Fermi level the density of states, per eV and atom and averaged over about 0.1 eV, is highest (1.07) at the lower end of that range. Within 1.5 eV of the Fermi level it is lowest (0.27) at +0.60 eV."]}, "run_times": {"this_property": ["Our DFT code, r²SCAN+rVV10 single point with density of states (14 atoms, 162 k-points, 850-point k-mesh for the density of states, spin-polarised): 80 s on 16 vCPUs (AMD EPYC)."]}}